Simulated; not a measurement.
{"formula": "NdMgCu4", "space_group": "F-43m", "property": "optical response and colour of a metal", "method": {"name": "r²SCAN", "program": "our DFT code", "known_error": "In our tests on 21 metals, its reflectance near 633 nm missed the measured one by 4 percentage points in the median, but by 19 to 28 in copper, TiN and AuAl₂, and in an earlier test by 38 in VN."}, "notes": ["The spectrum is that of independent particles, without local fields or spin–orbit coupling. The free electrons' damping isn't calculated, but taken as 0.1 eV. The transitions between bands are smeared by 0.1 eV, and their lifetimes, which would smooth peaks and dips, are left out.", "A reflectance is a flat surface's at normal incidence, and the colour is that of its mirror reflection in daylight. They and ε are means over polarisations. The film is free-standing and has that mean ε, and the sunlight is AM1.5G. The sphere is far smaller than the wavelength, and a value for a range is a mean over photon energy.", "r²SCAN puts the filled d bands of Cu too high, so any transitions from them begin too low, in a true metal by some tenths of an eV. The 4f electrons of Nd are held in the core, so every transition from or to them is missing.", "The lowest plasmon is taken as the first energy at which ε₁ rises through zero with an ε₂ under 2, or under 5 if that zero is sharp. The strongest peak of energy loss can lie far higher. Over 8 eV ε₁ often grazes zero, so the plasmon can be many eV wide, and another zero could have counted. Its energy hasn't been tested against measurement.", "The remaining notes are on the crystal's structure and ground state.", "Nd is calculated as trivalent, with its 4f electrons held in the core, so their moment and levels are left out. Its PAW file is pslibrary's, regenerated with an added f projector that was set by agreement with VASP."], "values": {"unscreened_plasma_energy_of_free_electrons_eV": 4.39, "lowest_plasmon_eV": 12.47, "interband_onset_eV": null, "reflectance_percent": {"450 nm": 53, "550 nm": 61, "633 nm": 64, "650 nm": 65}, "permittivity_at_633_nm": {"ε1": -9.7, "ε2": 17}, "interband_ε2": {"0.5 eV": 77, "0.75 eV": 64, "1 eV": 44, "1.25 eV": 35, "1.5 eV": 31, "2 eV": 16, "3 eV": 9.7, "5 eV": 6.7}, "plasmonic_quality_−ε1/ε2_at_633_nm": 0.57, "colour_CIELAB": {"L*": 82, "a*": 2, "b*": 7, "C*": 7}, "sunlight_absorbed_by_an_opaque_piece_percent": 36, "daylight_through_a_10_nm_film_percent": 29, "absorption_of_a_small_sphere_in_water_um2_per_um3": {"400 to 700 nm": 21, "700 to 1350 nm": 4.1}, "mean_interband_ε2_from_800_to_2500_nm": 49}, "structure": {"cell": {"a": 7.268}, "sites": [["Nd", "4a", 0, 0, 0], ["Mg", "4c", 0.25, 0.25, 0.25], ["Cu", "16e", 0.6229, 0.6229, 0.6229]], "relaxed_in": "r²SCAN", "starting_structure": "a calculated one from the Materials Project"}, "ground_state": {"method": "r²SCAN", "program": "our DFT code", "energy_above_hull_meV_per_atom": 0, "magnetic_order_without_4f_moments": "none"}, "notes_on_the_results": {"notes": ["With the transitions between bands, the lowest plasmon lies at 12.47 eV, where the mean ε₁ rises through zero and ε₂, with the free electrons' part, is 1.0.", "Up to 8 eV, the mean ε₂ of the transitions between bands has local peaks of 78 at 0.6 eV and 8.4 at 5.4 eV. It is already over 1 at 0.3 eV, the lowest energy that is looked at, so no onset is given. A clear window, in which it stays under 1 just above the plasmon, is looked for only where the plasmon lies under 5 eV.", "The absorption of a small sphere of it in water has no strong, clear peak between 0.5 and 5 eV, but rises to 71 μm² per μm³ by 5 eV. The sphere's plasmon needs ε₁ near −3.5 and a small ε₂."]}, "run_times": {"this_property": ["Our DFT code, r²SCAN single point with independent-particle optics (6 atoms, 9×9×9 k-mesh, 35 empty bands): 4.5 min on 4 vCPUs (AMD EPYC)."]}}